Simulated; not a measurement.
{"series": "The residual resistivity of amorphous Ru–Al–O with Ru:Al about 3:2", "what_changes": "the share of O", "about": "These values are gathered from the members' own records, and the series may have further members that aren't given here. A pair of members is compared in the methods that have both. The methods disagree on it if two put it in opposite orders, each by more than any stated margin, and it's otherwise too close to tell if one is within that margin. Signs are counted likewise. A percentage is null where the mean size is within the margin. Agreement between methods doesn't show that they're right.", "quantities": [{"quantity": "the residual resistivity, in µΩ·cm", "methods_and_checks": ["The Kubo–Greenwood formula on plane-wave DFT in VASP, with our own extrapolation from an added scattering rate η to none, in three glasses of about 140 atoms that a learned potential quenched, with their atoms at rest after relaxations by a learned potential and then PBEsol. The cells' scatter leaves a value unsure by several per cent or more, in all the methods alike, so close members' order is unsure. We haven't tested the size of the glass's cell, or the speed of its quench. This method missed its lab check on glasses. r²SCAN (or PBEsol, for one with moments) was off by a factor of 1.5 on average, where our limit for passing is 1.35, against the measured resistivities of 14 amorphous alloys of transition metals with Si, Al or N. It was too low for 12 of them, and sevenfold too low for the richest in Si. It also put two of Ti with Si in the wrong order, among three pairs that differ only in composition. All were of two elements, only one had N, and none had Cu, Ru, Rh, Ir, B, C, O or two transition metals."], "members": [{"member": "10.0 at.% O", "note": "Its elements have begun to part, on the scale of the whole cell, so the value may depend on the cell's size.", "r²SCAN": 209.0, "PBEsol": 198.0, "LDA": 197.0}, {"member": "40.0 at.% O", "note": "Above about 300 µΩ·cm, localisation and the functionals' too small gaps matter, so the true value may be far higher. Its elements have begun to part, on the scale of the whole cell, so the value may depend on the cell's size.", "r²SCAN": 456.0, "PBEsol": 432.0, "LDA": 429.0}], "agreement": {"margin": 10.0, "all methods": {"on_each_member's_sign": {"agree": 2, "disagree": 0}, "on_each_pair's_order": {"agree": 1, "disagree": 0}}, "PBEsol against r²SCAN": {"on_each_member's_sign": {"agree": 2, "disagree": 0}, "on_each_pair's_order": {"agree": 1, "disagree": 0}, "mean_difference": -17.5, "mean_absolute_difference_as_percent_of_the_mean_size": 5.3, "mean_absolute_difference_in_changes_between_members_as_percent_of_their_mean_size": 5.3}, "LDA against r²SCAN": {"on_each_member's_sign": {"agree": 2, "disagree": 0}, "on_each_pair's_order": {"agree": 1, "disagree": 0}, "mean_difference": -19.5, "mean_absolute_difference_as_percent_of_the_mean_size": 5.9, "mean_absolute_difference_in_changes_between_members_as_percent_of_their_mean_size": 6.1}}}]}